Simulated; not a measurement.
{"formula": "Ga", "space_group": "Cmcm", "property": "optical response and colour of a metal", "method": {"name": "r²SCAN", "program": "dft", "known_error": "In our tests on 21 metals, its reflectance near 633 nm missed the measured one by 4 percentage points in the median, but by 19 to 28 in copper, TiN and AuAl₂, and in an earlier test by 38 in VN."}, "notes": ["The spectrum is that of independent particles, without local fields or spin–orbit coupling. The free electrons' damping isn't calculated, but taken as 0.1 eV. The transitions between bands are smeared by 0.1 eV, and their lifetimes, which would smooth peaks and dips, are left out.", "A reflectance is a flat surface's at normal incidence, and the colour is that of its mirror reflection in daylight. They and ε are means over polarisations. The film is free-standing and has that mean ε, and the sunlight is AM1.5G. The sphere is far smaller than the wavelength, and a value for a range is a mean over photon energy.", "The lowest plasmon is taken as the first energy at which ε₁ rises through zero with an ε₂ under 2, or under 5 if that zero is sharp. The strongest peak of energy loss can lie far higher. Over 8 eV ε₁ often grazes zero, so the plasmon can be many eV wide, and another zero could have counted. Its energy hasn't been tested against measurement.", "The remaining notes are on the crystal's structure and ground state.", "A real form can lie above another if it is made at high pressure or temperature. DFT can also misrank two forms, as r²SCAN puts rutile above anatase, and hcp Co above bcc."], "caution": "The crystal's structure or ground state is in some doubt; see the notes after the results.", "structure": {"cell": {"a": 10.5, "b": 13.563, "c": 5.126}, "sites": [["Ga", "4c", 0, -0.0132, 0.25], ["Ga", "4c", 0, 0.7848, 0.25], ["Ga", "8f", 0, 0.3938, 0.0006], ["Ga", "8g", 0.1259, 0.2093, 0.25], ["Ga", "8g", 0.2261, 0.5522, 0.25], ["Ga", "8g", 0.2277, 0.8622, 0.25]], "relaxed_in": "r²SCAN", "starting_structure": "a measured one from the Crystallography Open Database"}, "values": {"unscreened_plasma_energy_of_free_electrons_eV": 5.92, "least_unscreened_plasma_energy_over_polarisations_eV": 4.52, "polarisation_of_plasmon_and_onset": "along c", "lowest_plasmon_eV": 13.81, "interband_onset_eV": null, "reflectance_percent": {"450 nm": 85, "550 nm": 85, "633 nm": 85, "650 nm": 85}, "permittivity_at_633_nm": {"ε1": -47, "ε2": 36}, "interband_ε2": {"0.5 eV": 239, "0.75 eV": 151, "1 eV": 111, "1.25 eV": 94, "1.5 eV": 68, "2 eV": 33, "3 eV": 11, "5 eV": 2.2}, "plasmonic_quality_−ε1/ε2_at_633_nm": 1.3, "colour_CIELAB": {"L*": 94, "a*": 0, "b*": 0, "C*": 0}, "sunlight_absorbed_by_an_opaque_piece_percent": 15, "daylight_through_a_10_nm_film_percent": 8, "width_of_hyperbolic_range_eV": 0.0, "absorption_of_a_small_sphere_in_water_um2_per_um3": {"400 to 700 nm": 4.0, "700 to 1350 nm": 1.2}, "mean_interband_ε2_from_800_to_2500_nm": 124}, "ground_state": {"method": "r²SCAN", "program": "dft", "energy_above_hull_meV_per_atom": 83, "magnetic_order": "none"}, "notes_on_the_results": {"notes": ["The free electrons' plasma energy is 5.92 eV (5.0 along a, 4.5 along b and 7.7 along c). The plasmon is given for light polarised along c, where the crystal conducts best. With the transitions between bands, the lowest plasmon lies at 13.81 eV, where that polarisation's ε₁ rises through zero and ε₂, with the free electrons' part, is 0.08.", "For light polarised along c, the ε₂ of the transitions between bands is already over 1 at 0.3 eV, the lowest energy that is looked at, so no onset is given. A clear window, in which it stays under 1 just above the plasmon, is looked for only where the plasmon lies under 5 eV.", "At 633 nm, depending on the polarisation, it reflects 84% along a, 82% along b and 89% along c, a contrast of 7 points.", "The absorption of a small sphere of it in water has no strong, clear peak between 0.5 and 5 eV, but rises to 38 μm² per μm³ by 5 eV. The sphere's plasmon needs ε₁ near −3.5 and a small ε₂.", "The remaining notes are on the crystal's structure and ground state.", "Another structure of this formula, a measured one (COD 9008085) in space group Cmce, lies 82 meV per atom below the crystal."]}, "run_times": {"this_property": ["r²SCAN single point with independent-particle optics (20 atoms, 160 k-points, 80-point k-mesh for the optics, 240 bands, k·p interpolation between the k-points): 64 s on 16 vCPUs (AMD EPYC)."]}}